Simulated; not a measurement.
{"formula": "La3AlO6", "space_group": "Cmc2_1", "property": "lattice thermal conductivity", "of": {"temperature_K": 600}, "method": {"name": "the phonons' Boltzmann equation with three-phonon, four-phonon and isotope scattering, and wave-like tunnelling between branches, on forces from r²SCAN", "program": "The DFT code, phono3py 4.13 and FourPhonon 1.3, with our own scripts for the force constants", "known_error": "In our test of r²SCAN near 300 K on 7 crystals with such strongly damped phonons, it was typically a factor of 1.4 from the measured value, and mostly too low."}, "notes": ["The crystal is taken as perfectly ordered, and any mixing of its elements on one kind of site, as in a solid solution, would usually lower the conductivity, and greatly if their masses differ widely.", "The conductivity is a mean over directions, for the perfect lattice as it is at 0 K, whether or not that survives to this temperature.", "The force constants were fitted to the forces in 70 randomly displaced supercells, with Born charges found by perturbation theory with r²SCAN.", "The strongest bonds set the cubic forces' share, which says little of a loosely held atom.", "The carriers' medians are weighted by the heat that each mode carries, and that of the free path needn't be the product of the other two. These medians follow whichever modes still carry the heat, so more scattering can raise them.", "Branches are counted from the lowest at each wavevector.", "The phonons' mesh has 270 wavevectors, and a listed mode's share of the heat is that of all its equivalent wavevectors together. The modes nearest Γ also stand for the longer waves that the mesh misses, so their shares, and those of the lowest frequencies, depend on the mesh.", "Tunnelling between branches is in the conductivity, and is left out of the shares of the heat and of the medians.", "The grains' walls are taken to scatter every phonon. The values by axis within one grain have the bulk crystal's tunnelling.", "An element's sites are numbered in the order in which the structure lists them.", "Wavevectors q are in the reciprocal axes of the conventional cell. After ≡ comes the shortest equivalent one.", "The remaining notes are on the crystal's structure and ground state.", "The gap in r²SCAN is typically 20 to 30% too narrow, by our tests."], "caution": "Some of these results are doubtful; see the notes after them.", "values": {"conductivity_W_per_m_K": 1.8, "conductivity_by_axis_W_per_m_K": {"a": 1.7, "b": 1.4, "c": 2.3}, "isotopically_pure_conductivity_W_per_m_K": 1.8, "conductivity_in_100_nm_grains_W_per_m_K": 1.5, "conductivity_by_axis_within_one_100_nm_grain_W_per_m_K": {"a": 1.4, "b": 1.2, "c": 1.9}, "frequency_below_which_heat_is_carried_in_100_nm_grains_cm-1": {"50%": 55, "90%": 344}, "percent_of_heat_by_the_lowest_three_branches_in_100_nm_grains": 63, "lattice_thermal_diffusivity_mm2_per_s": 0.72, "isochoric_heat_capacity_MJ_per_m3_K": 2.5, "heat_carriers": {"median_free_path_nm": 17, "median_speed_km_per_s": 2.7, "median_lifetime_ps": 4.6, "percent_of_heat_capacity_that_carries_half_the_heat": 0.42}, "frequency_below_which_heat_is_carried_cm-1": {"50%": 48, "90%": 304}, "percent_of_heat_by_frequency_cm-1": {"0 to 50": 50, "50 to 100": 27, "100 to 150": 7, "150 to 200": 3, "200 to 250": 2, "250 to 300": 1, "300 to 350": 3, "350 to 400": 3, "over 400": 4}, "percent_of_heat_by_branch": {"1": 16, "2": 31, "3": 23, "4": 4, "5": 2, "6": 1, "7 to 60": 23}, "modes_that_carry_the_most_heat": [{"branch": 3, "at": "q = (0, 0, 1/9)", "equivalent_wavevectors": 2, "frequency_cm-1": 42, "speed_km_per_s": 6.2, "lifetime_ps": 18, "percent_of_heat": 7.9}, {"branch": 2, "at": "q = (1/5, 0, 1/9)", "equivalent_wavevectors": 4, "frequency_cm-1": 31, "speed_km_per_s": 3.0, "lifetime_ps": 20, "percent_of_heat": 4.1}, {"branch": 3, "at": "q = (1/5, 0, 0)", "equivalent_wavevectors": 2, "frequency_cm-1": 41, "speed_km_per_s": 5.6, "lifetime_ps": 9.3, "percent_of_heat": 3.8}, {"branch": 2, "at": "q = (0, 0, 1/9)", "equivalent_wavevectors": 2, "frequency_cm-1": 21, "speed_km_per_s": 3.1, "lifetime_ps": 32, "percent_of_heat": 3.5}, {"branch": 2, "at": "q = (1/5, 1/3, 0)", "equivalent_wavevectors": 4, "frequency_cm-1": 36, "speed_km_per_s": 3.0, "lifetime_ps": 13, "percent_of_heat": 3.2}, {"branch": 3, "at": "q = (1/5, 0, 1/9)", "equivalent_wavevectors": 4, "frequency_cm-1": 55, "speed_km_per_s": 5.2, "lifetime_ps": 5.0, "percent_of_heat": 3.0}, {"branch": 2, "at": "q = (1/5, 1/3, 1/9)", "equivalent_wavevectors": 8, "frequency_cm-1": 40, "speed_km_per_s": 2.7, "lifetime_ps": 8.2, "percent_of_heat": 2.9}, {"branch": 3, "at": "q = (0, 1/3, 1/9)", "equivalent_wavevectors": 4, "frequency_cm-1": 65, "speed_km_per_s": 5.1, "lifetime_ps": 3.7, "percent_of_heat": 2.7}], "heat_capacity_weighted_anharmonic_linewidth_percent_of_frequency": 5.4, "cubic_forces_at_classical_thermal_displacements_percent_of_harmonic": 22, "four_phonon_percent_of_heat_carrying_phonons_scattering": 14, "tunnelling_percent_of_conductivity": 31}, "structure": {"cell": {"a": 9.367, "b": 11.782, "c": 5.637}, "sites": [["La", "4a", 0, 0.1062, 0], ["La", "8b", 0.1929, 0.3924, 0.0357], ["Al", "4a", 0, 0.307, 0.5763], ["O", "4a", 0, 0.2875, 0.2642], ["O", "4a", 0, 0.4487, 0.6876], ["O", "8b", 0.147, 0.2418, 0.726], ["O", "8b", 0.159, 0.0107, 0.2715]], "relaxed_in": "r²SCAN", "starting_structure": "a calculated one from the Materials Project"}, "ground_state": {"method": "r²SCAN", "program": "dft", "energy_above_hull_meV_per_atom": 23, "magnetic_order": "none"}, "notes_on_the_results": {"notes": ["The conductivity would be 12% higher without four-phonon scattering, and unchanged in the relaxation-time approximation.", "Our own correction for the longest sound waves, which phono3py's mesh samples poorly, gives 12% of the conductivity.", "Tunnelling isn't calculated again for the mean values without four-phonon scattering, with one isotope of each element and in grains, but is held at 0.56 W/(m K).", "By the fitted force constants, the lowest optical mode at Γ is 67 cm⁻¹, with 91% of its kinetic energy on La (67% on La2 and 24% on La1); and the lowest mode of the waves that double the cell, at the zone-boundary point q = (1, 0, 0) ≡ (0, 1, 0), is 45 cm⁻¹, with 86% of its kinetic energy on La (84% on La2) and 11% on O.", "At 600 K its phonons are strongly damped. Heat then also shifts their frequencies, which is left out, and can change the value by a third or more.", "A separate calculation of its harmonic spectrum, by frozen waves, found no imaginary mode at its own wavevectors."]}, "run_times": {"this_property": ["Drawing of randomly displaced supercells: 2 s on 4 vCPUs (AMD EPYC).", "r²SCAN single point, 66 runs: from 11 s (80 atoms, 4 k-points) to 44 s (100 atoms, 2×2×2 k-mesh) on 16 vCPUs (AMD EPYC), summing to 20 min.", "r²SCAN single point, 8 runs: from 18 s to 30 s (both of those: 60 atoms, 4 k-points) on 4 vCPUs (AMD EPYC), summing to 3.2 min.", "r²SCAN DFPT permittivity and Born charges with their ground state (20 atoms, 32 k-points, further k-points of its own for the field's response): 16 s on 16 vCPUs (AMD EPYC).", "phono3py and FourPhonon, phonon Boltzmann transport with three-phonon scattering and randomly sampled four-phonon processes, after a fit of force constants to given forces (20 atoms, 270 three-phonon q-points): 5.1 min on 16 vCPUs (Intel Xeon).", "Together these used 7.0 vCPU-hours."]}}